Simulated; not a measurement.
{"formula": "YCu2Ga", "space_group": "P6_3/mmc", "property": "optical response and colour of a metal", "method": {"name": "r²SCAN", "program": "dft", "known_error": "In our tests on 21 metals, its reflectance near 633 nm missed the measured one by 4 percentage points in the median, but by 19 to 28 in copper, TiN and AuAl₂, and in an earlier test by 38 in VN."}, "notes": ["The spectrum is that of independent particles, without local fields or spin–orbit coupling. The free electrons' damping isn't calculated, but taken as 0.1 eV. The transitions between bands are smeared by 0.1 eV, and their lifetimes, which would smooth peaks and dips, are left out.", "A reflectance is a flat surface's at normal incidence, and the colour is that of its mirror reflection in daylight. They and ε are means over polarisations. The film is free-standing and has that mean ε, and the sunlight is AM1.5G. The sphere is far smaller than the wavelength, and a value for a range is a mean over photon energy. The dip is the lowest clear local minimum from 390 to 750 nm, and its place is only rough.", "r²SCAN puts the filled d bands of Cu too high, so any transitions from them begin too low, in a true metal by some tenths of an eV.", "The lowest plasmon is taken as the first energy at which ε₁ rises through zero with an ε₂ under 2, or under 5 if that zero is sharp. The strongest peak of energy loss can lie far higher."], "structure": {"cell": {"a": 4.245, "c": 8.729}, "sites": [["Y", "2c", "1/3", "2/3", 0.25], ["Cu", "4f", "1/3", "2/3", 0.5748], ["Ga", "2a", 0, 0, 0]], "relaxed_in": "r²SCAN", "starting_structure": "a calculated one from the Alexandria database"}, "values": {"unscreened_plasma_energy_of_free_electrons_eV": 5.05, "least_unscreened_plasma_energy_over_polarisations_eV": 3.55, "polarisation_of_plasmon_and_onset": "across c", "lowest_plasmon_eV": 1.77, "interband_onset_eV": null, "width_of_clear_window_above_plasmon_eV": 0.0, "reflectance_percent": {"450 nm": 40, "550 nm": 49, "633 nm": 42, "650 nm": 38}, "permittivity_at_633_nm": {"ε1": 3.9, "ε2": 12}, "dip_in_reflectance": {"wavelength_nm": 680, "reflectance_percent": 33}, "interband_ε2": {"0.5 eV": 58, "0.75 eV": 32, "1 eV": 25, "1.25 eV": 15, "1.5 eV": 8.0, "2 eV": 13, "3 eV": 9.8, "5 eV": 7.9}, "colour_CIELAB": {"L*": 74, "a*": -7, "b*": 6, "C*": 9}, "sunlight_absorbed_by_an_opaque_piece_percent": 40, "daylight_through_a_10_nm_film_percent": 32, "width_of_hyperbolic_range_eV": 0.0, "absorption_of_a_small_sphere_in_water_um2_per_um3": {"400 to 700 nm": 20, "700 to 1350 nm": 9.9}, "mean_interband_ε2_from_800_to_2500_nm": 24}, "ground_state": {"method": "r²SCAN", "program": "dft", "energy_above_hull_meV_per_atom": 56, "magnetic_order": "none"}, "notes_on_the_results": {"notes": ["The free electrons' plasma energy is 5.05 eV (5.7 across c and 3.5 along c). The plasmon is given for light polarised across c, where the crystal conducts best. With the transitions between bands, the lowest plasmon lies at 1.77 eV, where that polarisation's ε₁ rises through zero and ε₂, with the free electrons' part, is 4.4. With such a loss a zero counts only if its width is under a fifth of its energy, and this one's width is 0.19 eV, which depends on the assumed damping. By axis, the lowest plasmons are: 1.77 eV across c and none under 8 eV (a zero at 1.85 eV is too damped) along c.", "Up to 8 eV, the mean ε₂ of the transitions between bands has local peaks of 15 at 2.2 eV and 13 at 3.3 eV. For light polarised across c, the ε₂ of the transitions between bands is already over 1 at 0.3 eV, the lowest energy that is looked at, so no onset is given. It is over 1 at the plasmon, so no clear window, in which it would stay under 1, opens there.", "At 633 nm, depending on the polarisation, it reflects 39% across c and 46% along c, a contrast of 7 points.", "Between 0.5 and 5 eV, a small sphere of it in water absorbs with its most prominent peak at 1.70 eV, where its cross-section for each volume is 33 μm² per μm³ and ε is −3.1 + 4.3i for the polarisation that absorbs most. By 5 eV that cross-section has risen further, to 62. The sphere's plasmon needs ε₁ near −3.5 and a small ε₂.", "From 5.79 eV to 7.27 eV, ε₁ is negative for one polarisation and positive for another, and that is the widest of several such stretches. But to count as hyperbolic it has to be larger in size than ε₂ in both, and no such range is 0.05 eV wide. Within that stretch it comes nearest at 6.48 eV, where ε is −3.6 + 4.1i across c and 1.3 + 5.0i along c."]}, "run_times": {"this_property": ["r²SCAN single point with independent-particle optics (8 atoms, 500 k-points, 115 bands, k·p interpolation between the k-points): 77 s on 4 vCPUs (AMD EPYC)."]}}